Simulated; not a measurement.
{"formula": "Fe2AlSi", "space_group": "P4/mmm", "property": "electric field gradients and quadrupole couplings", "method": {"name": "r²SCAN", "program": "dft", "known_error": "In our tests on 74 crystals, none a known magnet or with a U, 83 quadrupole couplings lay typically 10% from the measured ones, but small ones can be far off, and in four salts with nearly degenerate d orbitals Fe's Mössbauer splittings were mostly 1.6 to 3 times too large."}, "notes": ["The gradients are for atoms at rest. Vzz is the tensor's principal value of largest size. A coupling is the size of eQVzz/h, for the isotope's tabulated quadrupole moment Q (Stone, IAEA, INDC(NDS)-0833, 2021).", "The gradients are those of the magnetic state, whose order, uneven filling of the orbitals or slight distortion can give a site a gradient or an asymmetry that the structure's symmetry forbids. Where it makes a site's atoms differ, the largest is given. An NQR line leaves out the hyperfine field of that order, which would split it.", "The remaining notes are on the crystal's structure and ground state.", "r²SCAN puts the magnetic metals Cr, Fe and Co too low in energy beside many of their compounds, so one that has been made can seem unstable, most of all where that element is among its competing phases."], "caution": "Some of these results are doubtful; see the notes after them.", "structure": {"cell": {"a": 3.92, "c": 2.787}, "sites": [["Fe", "2e", 0, 0.5, 0.5], ["Al", "1a", 0, 0, 0], ["Si", "1c", 0.5, 0.5, 0]], "relaxed_in": "r²SCAN", "starting_structure": "a calculated one from the Alexandria database"}, "values": {"sites": {"Fe": {"Vzz_1e21_V_per_m2": -1.29, "asymmetry": 0.24}, "Al": {"Vzz_1e21_V_per_m2": -1.05, "asymmetry": 0.0, "Vzz_axis": "along c", "isotope": "27Al", "quadrupole_coupling_size_MHz": 3.74, "highest_NQR_line_MHz": 1.12}, "Si": {"Vzz_1e21_V_per_m2": 1.25, "asymmetry": 0.0}}}, "ground_state": {"method": "r²SCAN", "program": "dft", "energy_above_hull_meV_per_atom": 44, "magnetic_order": "ferromagnetic", "kind_of_order_is_decided_in_this_method": false}, "notes_on_the_results": {"notes": ["By Löwdin's projections, Al's p orbital along the axis of Vzz holds 0.83 electrons, and the two across it 0.77 each on average. These counts move charge from anions to cations, so they compare only between sites with like neighbours, and to about 0.03 electron. In our tests an imbalance of under 0.2 electron followed the gradient poorly.", "At Fe and Si, a coarser mesh of k-points may change the gradient by up to a quarter, or by 0.04 × 10²¹ V/m² where it is small.", "The remaining notes are on the crystal's structure and ground state.", "Another structure of this formula, one from OQMD in space group Pm-3m, lies 16 meV per atom below the crystal.", "The magnetic order is undecided, since the lowest states are too close to rank with confidence. DFT often gives a metal weak moments that the real one lacks, so this one's may not be real."]}, "run_times": {"this_property": ["r²SCAN single point with electric field gradients, 2 runs (4 atoms, spin-polarised): 22 s (9,000 k-points) and 65 s (22,400 k-points) on 16 vCPUs (AMD EPYC).", "r²SCAN single point (4 atoms, 4,608 k-points, spin-polarised): 80 s on 4 vCPUs (AMD EPYC).", "Together these used 29 vCPU-minutes."]}}